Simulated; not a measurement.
{"formula": "ZnMnCr4S8", "space_group": "F-43m", "property": "infrared spectrum", "method": {"name": "r²SCAN, from the harmonic vibrations at Γ and the Born charges, with those charges from Berry phases, and with the electronic permittivity in HSE06", "program": "dft", "known_error": "In our tests of r²SCAN on 200 measured infrared and Raman lines of 41 crystals, half of the frequencies were within 1.6% and nine in ten within 7%, soft ones worst, but no intensity was compared with a measurement; none of those tests was on a magnet."}, "notes": ["In our tests HSE06's electronic permittivity was 5% below the measured one in MnO, and 7 to 25% below PBEsol+U's in four oxides.", "By symmetry, the optical modes are 3A1 + 3E, seen in Raman spectra alone; 7T2, seen in both Raman and infrared spectra; and 3T1, seen in neither.", "Only a few kinds of bond are examined in naming a mode's motion, so it may also stretch others.", "The lines are at their harmonic, transverse frequencies. Stability away from Γ wasn't calculated. Intensities are areas, averaged over directions and for a mole of the formula as it's written. A relative one has the largest as 100, and is null where symmetry forbids the line. Only the main shares of the kinetic energy are given.", "The remaining notes are on the crystal's structure and ground state.", "r²SCAN can choose the wrong magnetic order, or give one to a crystal that really has none."], "caution": "The crystal's structure or ground state is in some doubt; see the notes after the results.", "values": {"infrared_active_lines": 7, "strongest_line_cm-1": 317, "its_intensity_km_per_mol": 2563, "total_intensity_km_per_mol": 4128, "highest_polar_longitudinal_frequency_cm-1": 395, "lines": [{"frequency_cm-1": 129, "symmetry": "T2", "relative_intensity": 3, "raman_active": true, "kinetic_energy": "Zn 67%, S 18%, Cr 15%"}, {"frequency_cm-1": 136, "symmetry": "T1", "relative_intensity": null, "raman_active": false, "kinetic_energy": "Cr 57%, S 43%"}, {"frequency_cm-1": 141, "symmetry": "T2", "relative_intensity": 0, "raman_active": true, "kinetic_energy": "Mn 63%, S 23%"}, {"frequency_cm-1": 208, "symmetry": "E", "relative_intensity": null, "raman_active": true, "kinetic_energy": "Cr 75%, S 25%"}, {"frequency_cm-1": 240, "symmetry": "T1", "relative_intensity": null, "raman_active": false, "kinetic_energy": "S 100%"}, {"frequency_cm-1": 254, "symmetry": "E", "relative_intensity": null, "raman_active": true, "kinetic_energy": "S 99%"}, {"frequency_cm-1": 257, "symmetry": "T2", "relative_intensity": 7, "raman_active": true, "kinetic_energy": "Cr 49%, S 26%"}, {"frequency_cm-1": 288, "symmetry": "T2", "relative_intensity": 1, "raman_active": true, "kinetic_energy": "S 91%"}, {"frequency_cm-1": 299, "symmetry": "T1", "relative_intensity": null, "raman_active": false, "kinetic_energy": "S 57%, Cr 43%"}, {"frequency_cm-1": 302, "symmetry": "E", "relative_intensity": null, "raman_active": true, "kinetic_energy": "S 75%, Cr 25%"}, {"frequency_cm-1": 304, "symmetry": "A1", "relative_intensity": null, "raman_active": true, "kinetic_energy": "Cr 76%, S 24%"}, {"frequency_cm-1": 317, "symmetry": "T2", "relative_intensity": 100, "raman_active": true, "kinetic_energy": "Cr 52%, S 48%"}, {"frequency_cm-1": 345, "symmetry": "T2", "relative_intensity": 4, "raman_active": true, "kinetic_energy": "S 83%", "motion": "stretches Zn–S"}, {"frequency_cm-1": 369, "symmetry": "T2", "relative_intensity": 45, "raman_active": true, "kinetic_energy": "S 67%, Cr 27%", "motion": "stretches Mn–S"}, {"frequency_cm-1": 370, "symmetry": "A1", "relative_intensity": null, "raman_active": true, "kinetic_energy": "S 79%, Cr 21%"}, {"frequency_cm-1": 385, "symmetry": "A1", "relative_intensity": null, "raman_active": true, "kinetic_energy": "S 97%"}]}, "structure": {"cell": {"a": 10.045}, "sites": [["Zn", "4a", 0, 0, 0], ["Mn", "4c", 0.25, 0.25, 0.25], ["Cr", "16e", 0.6246, 0.6246, 0.6246], ["S", "16e", 0.3861, 0.3861, 0.3861], ["S", "16e", 0.8651, 0.8651, 0.8651]], "relaxed_in": "r²SCAN", "starting_structure": "a calculated one from the Materials Project"}, "ground_state": {"method": "r²SCAN", "program": "dft", "energy_above_hull_meV_per_atom": 1, "magnetic_order": "ferrimagnetic"}, "notes_on_the_results": {"notes": ["The Born charges, as means over directions and each element's atoms, are 2.28 for Zn, 2.14 for Mn, 2.37 for Cr and −1.74 for S. A line's dipole needn't follow from the mean Born charges, since their principal values run from 1.77 to 3.57 for Cr. A flat surface's strongest phonon polariton, at which the permittivity is −1, lies at 391 cm⁻¹, and most of its motion is that of lines of higher frequency than the one at 317 cm⁻¹.", "The remaining notes are on the crystal's structure and ground state.", "Without a U, the gap in r²SCAN of a compound with moments on an open d shell can be several times too narrow."]}, "run_times": {"this_property": ["r²SCAN finite-difference Γ-point phonons with their ground state (14 atoms, 5×5×5 k-mesh, spin-polarised): 84 s on 16 vCPUs (AMD EPYC).", "r²SCAN single point with Berry-phase polarisation (14 atoms, 6×6×6 k-mesh, spin-polarised): 28 s on 4 vCPUs (AMD EPYC).", "r²SCAN single point with Berry-phase polarisation, 8 runs (14 atoms, 6×6×6 k-mesh, spin-polarised): 18 to 32 s each on 16 vCPUs (AMD EPYC), summing to 3.5 min.", "HSE06 single point (14 atoms, 3×3×3 k-mesh, spin-polarised): 23 s on 16 vCPUs (AMD EPYC).", "HSE06 DFPT permittivity and Born charges with their ground state (14 atoms, 3×3×3 k-mesh, further k-points of its own for the field's response, spin-polarised): 3.0 min on 32 vCPUs (AMD EPYC).", "Together these used 3.1 vCPU-hours."]}}